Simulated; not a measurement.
{"formula": "LaSc5Ru4", "space_group": "P4/mmm", "property": "electric field gradients and quadrupole couplings", "method": {"name": "r²SCAN", "program": "dft", "known_error": "In our tests on 74 crystals, 83 quadrupole couplings of various elements lay typically 10% from the measured ones, and within 25% four times in five, though small ones can be far off."}, "notes": ["The gradients are for atoms at rest. Vzz is the tensor's principal value of largest size. A coupling is the size of eQVzz/h, for the isotope's tabulated quadrupole moment Q (Stone, IAEA, INDC(NDS)-0833, 2021). A site's number counts its element's sites in the structure's order."], "caution": "Some of these results are doubtful; see the notes after them.", "values": {"sites": {"La": {"Vzz_1e21_V_per_m2": -18.9, "asymmetry": 0.0, "isotope": "139La", "quadrupole_coupling_size_MHz": 94.3, "highest_NQR_line_MHz": 20.2}, "Sc1": {"Vzz_1e21_V_per_m2": -0.07, "asymmetry": 0.0, "Vzz_axis": "along c", "isotope": "45Sc", "quadrupole_coupling_size_MHz": 0.367, "highest_NQR_line_MHz": 0.079}, "Sc2": {"Vzz_1e21_V_per_m2": 0.73, "asymmetry": 0.0, "Vzz_axis": "along c", "isotope": "45Sc", "quadrupole_coupling_size_MHz": 3.87, "highest_NQR_line_MHz": 0.829}, "Sc3": {"Vzz_1e21_V_per_m2": -0.15, "asymmetry": 0.0, "Vzz_axis": "along c", "isotope": "45Sc", "quadrupole_coupling_size_MHz": 0.787, "highest_NQR_line_MHz": 0.169}, "Ru1": {"Vzz_1e21_V_per_m2": 3.93, "asymmetry": 0.0, "isotope": "101Ru", "quadrupole_coupling_size_MHz": 43.7, "highest_NQR_line_MHz": 13.1}, "Ru2": {"Vzz_1e21_V_per_m2": 0.62, "asymmetry": 0.0, "isotope": "101Ru", "quadrupole_coupling_size_MHz": 6.93, "highest_NQR_line_MHz": 2.08}}}, "structure": {"cell": {"a": 3.229, "c": 18.42}, "sites": [["La", "1a", 0, 0, 0], ["Sc", "1d", 0.5, 0.5, 0.5], ["Sc", "2h", 0.5, 0.5, 0.1611], ["Sc", "2h", 0.5, 0.5, 0.3292], ["Ru", "2g", 0, 0, 0.2383], ["Ru", "2g", 0, 0, 0.4133]], "relaxed_in": "r²SCAN", "starting_structure": "a calculated one from the Alexandria database"}, "ground_state": {"method": "r²SCAN", "program": "dft", "energy_above_hull_meV_per_atom": 45, "magnetic_order": "none"}, "notes_on_the_results": {"notes": ["At Sc1, a coarser mesh of k-points changes the gradient by 28%.", "At Sc3, a coarser mesh of k-points changes the gradient by 10%.", "At La, Ru1 and Ru2, a coarser mesh of k-points may change the gradient by up to a quarter, or by 0.04 × 10²¹ V/m² where it is small."]}, "run_times": {"this_property": ["r²SCAN single point with electric field gradients (10 atoms, 1,944 k-points): 18 s on 16 vCPUs (AMD EPYC).", "r²SCAN single point with electric field gradients (10 atoms, 968 k-points): 48 s on 4 vCPUs (AMD EPYC).", "Together these used 8.0 vCPU-minutes."]}}